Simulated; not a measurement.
{"material": "Fm-3m PtIn₂(111) on R-3m PtTe(0001)", "family": "joints between two conductors", "design": {"substrate": "PtTe", "film": "PtIn2", "fit": 1}, "method": "One abrupt interface between two stoichiometric slabs in vacuum, at 0 K, with the film strained to the substrate. Indices are on the axes of each space group's standard setting. Each crystal was relaxed beforehand in r²SCAN+rVV10 in VASP. The learned potential PET-MAD ranked its faces and endings, and with D3 chose the arrangement, and but for magnetic metals and some other magnets set the film's thinning and inner displacements and each slab's far face, which DFT holds as they are. r²SCAN+rVV10 in our DFT code (PAW, 480 eV, dipole correction) relaxed up to 6 Å on each side of the interface, and the same atoms of each slab alone, for up to three pairs of endings. The values are those of the pair with the highest work of separation less the cost of its two cuts, which is the potential's less what the bare slabs gain in DFT.", "check_against_measurements": {"summary": "The works were compared with published values for 30 pairs. The 6 pairs of solid elements, whose values rest on estimated surface energies, were 0.27 J/m² off (root mean square), but the 24 of a metal on a carbide, nitride or boride, mostly measured as liquid drops and then raised by 28% (the median by which the solid metals' calculated surface energies exceed their liquids' measured surface tensions), were 1.3 J/m² too high on average, and their differences hardly beat predicting none (1.15 against 1.26 J/m²). The work functions of 41 faces, nearly all of elements, were 0.31 eV off, and 0.11 eV too low on average. Works between other compounds, and the distance, are unchecked. About a fifth of the library was added after this comparison: most of its magnets, ordered alloys and semimetals, every crystal of over 24 atoms, and those with Pr, Nd or a noble gas.", "properties": {"work of separation": {"bar": "missed, with an error in a change of 1.18 J/m², against a bar of 0.45 and 1.44 for predicting no change", "least_change_taken_as_resolved": "1.45 J/m²"}, "contact potential": {"bar": "missed, with an error in a change of 0.41 eV, against a bar of 0.30 and 0.82 for predicting no change", "least_change_taken_as_resolved": "0.45 eV"}}}, "warnings": ["Nothing tests how far the two crystals would react in time, or whether this interface could be grown. Other faces, endings or oxygen contents can give very different values."], "substrate": {"formula": "PtTe", "space_group": "R-3m", "lattice_lengths_A": [3.96, 3.96, 20.328], "face": "(0001)", "cells_in_the_ending": 1, "outer_planes_before_relaxing": "Te, Pt at 1.2 Å, Pt at 2.7 Å", "on_the_relaxed_bare_face": "each element's outermost atom lies at a depth of 0.0 Å for Te and 1.2 Å for Pt", "bare_work_function_eV": 4.78}, "film": {"formula": "PtIn2", "space_group": "Fm-3m", "lattice_lengths_A": [6.387, 6.387, 6.387], "face": "(111)", "cells_in_the_ending": 1, "outer_planes_before_relaxing": "In, Pt at 0.9 Å, In at 1.8 Å", "on_the_relaxed_bare_face": "each element's outermost atom lies at a depth of 0.0 Å for In and 0.8 Å for Pt", "note": "The lattice lengths are the unstrained crystal's, and the bare levels the strained film's.", "bare_work_function_eV": 4.19}, "fit": "3 cells of PtIn₂(111) on 4 of PtTe(0001), with [11-2] along [1-210], in 54.3 Å² and 68 atoms; the film is strained by +1.2% and +1.2% in the plane and −1.3% along its normal", "values": {"work_of_separation_J_per_m2": 0.94, "shortest_distance_across_A": 2.84, "contact_potential_eV": -0.59}, "standard_errors": {}, "definitions": {"work_of_separation_J_per_m2": "The energy to part the interface into two relaxed slabs, with the film still strained.", "shortest_distance_across_A": "The shortest distance between an atom of the substrate and one of the film.", "contact_potential_eV": "The film's work function less the substrate's, on the bare faces that join."}, "search": ["the learned potential PET-MAD, with D3's dispersion, relaxed 32 placings, and has a work of separation of 0.92 J/m² for this one", "PtTe ends, before relaxing and in one cell of its face, in Te, Pt at 1.2 Å, Pt at 2.7 Å", "PtIn₂ ends, before relaxing and in one cell of its face, in In, Pt at 0.9 Å, In at 1.8 Å"], "other_endings": [], "bonding": "shortest distance across 2.84 Å (Pt–Te, the film's atom first); contacts within 1.17 times their covalent radii and 0.7 Å of both atoms' shortest: Pt–Te 1.8 per nm² at 2.84 Å, In–Te 5.5 per nm² at 2.92 Å", "structure": {"cell_A": [[7.92, 0.0, 0.0], [-3.96, 6.859, 0.0], [0.0, 0.0, 40.32]], "symbols": "Te Pt Pt Te Te Pt Pt Te Te Pt Pt Te Te Pt Pt Te Te Pt Pt Te Te Pt Pt Te Te Pt Pt Te Te Pt Pt Te In Pt In In Pt In In Pt In In Pt In In Pt In In Pt In In Pt In In Pt In In Pt In In Pt In In Pt In In Pt In", "substrate_atoms": 32, "positions_from_the_learned_potential_A": [[1.97, 3.43, 7.34], [-0.01, 2.28, 8.57], [1.98, 1.14, 10.06], [7.92, 0.0, 11.32], [-0.02, 2.29, 14.05], [1.98, 1.15, 15.3], [1.99, 3.41, 16.77], [0.02, 2.27, 17.99], [-0.01, 6.86, 7.34], [-1.99, 5.71, 8.57], [-0.0, 4.57, 10.06], [5.94, 3.43, 11.32], [-1.97, 5.72, 14.05], [-0.0, 4.57, 15.32], [3.97, 0.02, 16.77], [-2.0, 5.71, 17.99], [5.93, 3.43, 7.34], [3.95, 2.28, 8.57], [5.94, 1.14, 10.06], [3.96, 0.0, 11.32], [3.96, 2.28, 14.05], [5.93, 1.14, 15.3], [5.92, 3.42, 16.78], [3.96, 2.28, 18.15], [3.95, 6.86, 7.34], [1.97, 5.71, 8.57], [3.96, 4.57, 10.06], [1.98, 3.43, 11.32], [1.98, 5.7, 14.05], [3.97, 4.56, 15.3], [3.96, 6.86, 16.73], [1.99, 5.73, 17.98], [2.65, 4.56, 32.98], [-3.95, 6.85, 32.19], [1.33, 6.85, 31.31], [-3.95, 6.85, 29.44], [1.33, 6.85, 28.57], [2.64, 4.56, 27.68], [1.33, 6.85, 25.81], [2.66, 4.53, 24.94], [3.97, 6.85, 24.18], [2.68, 4.5, 22.19], [3.96, 6.85, 21.51], [1.37, 6.77, 20.64], [-1.31, 6.85, 32.98], [3.97, 2.28, 32.19], [1.33, 2.28, 31.31], [3.97, 2.28, 29.44], [1.33, 2.28, 28.57], [-1.31, 6.85, 27.68], [1.33, 2.28, 25.81], [2.66, 0.01, 24.94], [3.97, 2.28, 23.93], [2.69, 0.05, 22.19], [3.96, 2.28, 20.93], [1.23, 2.28, 20.63], [-1.31, 2.28, 32.98], [0.01, 4.56, 32.19], [-2.63, 4.56, 31.31], [0.01, 4.56, 29.44], [-2.63, 4.56, 28.57], [6.6, 2.28, 27.68], [5.29, 4.56, 25.81], [6.58, 2.27, 24.94], [0.01, 4.56, 24.16], [6.53, 2.28, 22.19], [0.0, 4.56, 21.49], [-2.59, 4.64, 20.63]], "relaxed_positions_A": [[1.97, 3.43, 7.34], [-0.01, 2.28, 8.57], [1.98, 1.14, 10.06], [7.92, 0.0, 11.32], [0.02, 2.26, 14.09], [2.0, 1.14, 15.32], [2.01, 3.39, 16.81], [0.02, 2.25, 18.0], [-0.01, 6.86, 7.34], [-1.99, 5.71, 8.57], [-0.0, 4.57, 10.06], [5.94, 3.43, 11.32], [-1.92, 5.7, 14.09], [0.02, 4.55, 15.34], [3.98, 0.01, 16.81], [-1.99, 5.7, 17.99], [5.93, 3.43, 7.34], [3.95, 2.28, 8.57], [5.94, 1.14, 10.06], [3.96, 0.0, 11.32], [4.0, 2.25, 14.11], [5.95, 1.12, 15.32], [5.93, 3.41, 16.81], [3.98, 2.27, 18.2], [3.95, 6.86, 7.34], [1.97, 5.71, 8.57], [3.96, 4.57, 10.06], [1.98, 3.43, 11.32], [2.03, 5.67, 14.09], [3.99, 4.54, 15.32], [3.97, 6.84, 16.75], [2.0, 5.72, 18.0], [2.65, 4.54, 33.01], [-3.95, 6.82, 32.21], [1.33, 6.82, 31.34], [-3.95, 6.82, 29.47], [1.33, 6.82, 28.59], [2.65, 4.53, 27.71], [1.33, 6.82, 25.84], [2.66, 4.51, 24.96], [3.98, 6.83, 24.21], [2.7, 4.5, 22.22], [3.99, 6.86, 21.54], [1.4, 6.79, 20.65], [-1.31, 6.82, 33.01], [3.97, 2.25, 32.21], [1.33, 2.25, 31.34], [3.97, 2.25, 29.47], [1.33, 2.25, 28.59], [-1.31, 6.82, 27.71], [1.33, 2.25, 25.84], [2.67, -0.0, 24.96], [3.98, 2.27, 23.98], [2.71, 0.05, 22.24], [3.99, 2.29, 21.04], [1.26, 2.27, 20.64], [-1.31, 2.25, 33.01], [0.01, 4.53, 32.21], [-2.63, 4.54, 31.34], [0.01, 4.54, 29.47], [-2.63, 4.53, 28.59], [6.61, 2.25, 27.71], [5.29, 4.53, 25.84], [6.59, 2.25, 24.96], [0.01, 4.56, 24.18], [6.57, 2.3, 22.23], [0.04, 4.57, 21.48], [-2.57, 4.64, 20.65]], "largest_force_eV_per_A": 0.013}, "run_times": ["structure search with the learned potential PET-MAD and D3 (68 atoms): 66 s on 16 vCPUs (Intel Xeon).", "r²SCAN+rVV10 relaxation of a slab in our DFT code, 3 runs (32 to 68 atoms): 21 to 199 s each on 16 vCPUs (AMD EPYC, Intel Xeon).", "r²SCAN+rVV10 single point of a slab in our DFT code, 3 runs (32 to 68 atoms): 50 to 254 s each on 16 vCPUs (Intel Xeon)."]}